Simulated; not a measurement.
{"formula": "DyVB4", "space_group": "Pbam", "property": "plasma frequency and Fermi velocity", "method": {"name": "r²SCAN", "program": "Our DFT code and BoltzTraP2 26.3.1", "known_error": "In our tests on 28 metals, its plasma frequencies missed the measured ones by 13% in the median and were mostly too high, most of all in the magnets Fe and FeSn, at 1.7 and 2.6 times the measured."}, "notes": ["BoltzTraP2 interpolated the bands from 1008 irreducible k-points. The sums over the Fermi surface are at 300 K, without spin–orbit coupling. The plasma frequency is Drude's, unscreened. All electrons are taken to have one mean free path λ, which isn't calculated. Correlations that make electrons heavier are left out.", "The remaining notes are on the crystal's structure and ground state.", "Dy is calculated as trivalent, with its 4f electrons held in the core, so their moment and levels are left out. Its PAW file is pslibrary's, regenerated with an added f projector that was set by agreement with VASP."], "structure": {"cell": {"a": 5.997, "b": 11.607, "c": 3.435}, "sites": [["Dy", "4g", 0.124, 0.1515, 0], ["V", "4g", 0.1268, 0.4173, 0], ["B", "4h", 0.0234, 0.6918, 0.5], ["B", "4h", 0.1146, 0.5473, 0.5], ["B", "4h", 0.1362, 0.9675, 0.5], ["B", "4h", 0.2145, 0.8146, 0.5]], "relaxed_in": "r²SCAN", "starting_structure": "a calculated one from the Materials Project"}, "values": {"plasma_frequency_eV": 1.85, "rms_fermi_velocity_1e5_m_per_s": 2.82, "resistivity_times_mean_free_path_1e-16_ohm_m2": 43.9, "lowest_plasma_frequency_eV": 1.47, "highest_plasma_frequency_eV": 2.26, "resistivity_times_mean_free_path_along_best_axis_1e-16_ohm_m2": 33.4, "resistivity_times_mean_free_path_along_worst_axis_1e-16_ohm_m2": 69.5}, "ground_state": {"method": "r²SCAN", "program": "our DFT code", "energy_above_hull_meV_per_atom": 0, "magnetic_order_without_4f_moments": "none"}, "notes_on_the_results": {"notes": ["The plasma frequency is 2.26 eV along c, 1.73 along b and 1.47 along a, with a root mean square of 1.85. On their own k-mesh, these sums have 0.16 states per eV and atom at the Fermi level.", "The resistivity times λ is 33.4 × 10⁻¹⁶ Ω m² along c, 41.7 along b and 69.5 along a, with a harmonic mean of 43.9."]}, "run_times": {"this_property": ["Our DFT code, r²SCAN single point with band energies, 7 runs (24 atoms, 210 k-points): from 12 s (bands at 66 k-points) to 38 s (bands at 1,008 k-points) on 16 vCPUs (AMD EPYC), summing to 2.6 min.", "BoltzTraP2, band interpolation and Boltzmann transport, 4 runs (24 atoms, 6 bands): from 2 s (66 irreducible k-points) to 8 s (1,008 irreducible k-points) on 4 vCPUs (Intel Xeon), summing to 17 s.", "Together these used 43 vCPU-minutes."]}}